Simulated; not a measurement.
{"material": "amorphous Ti₀.₇Sr₀.₃O₁.₂₄N₀.₃₁ on 4H-SiC", "family": "amorphous insulators on GaN and silicon carbide", "design": {"channel": "4H-SiC", "host": "Ti", "guest": "Sr", "share": 0.3, "nitrogen": 0.2}, "what": "one periodic stack of amorphous Ti₀.₇Sr₀.₃O₁.₂₄N₀.₃₁ and 4H-SiC(0001), with two interfaces", "formula": "Sr12Ti28C120H24N14O59Si120", "method": "Quenched from the melt with the learned potential PET-MAD, and partly relaxed in r²SCAN with the channel's inner planes held. The barriers use this stack's line-up, HSE06 edges for the channel, and dielectric-dependent PBE0 edges for the vibrating glass. The channel is two mirrored halves, whose backs are capped with hydrogen and face each other across a gap.", "check_against_measurements": {"summary": "Barriers for holes were compared with 18 photoemission values from three groups, mostly of simple oxides on GaN. A change of insulator within one group's values was 0.63 eV off, against 1.03 eV for predicting no change, but among the metal oxides alone it was hardly better than predicting no change. Barriers for electrons failed the same check (1.6 eV off, no better than no change), and oxynitrides, the interface's own dipole and the other properties are unchecked.", "properties": {"barrier for holes": {"bar": "missed, with an error in a change of 0.63 eV, where 0.5 was allowed and predicting no change gives 1.03", "least_change_taken_as_resolved": "0.65 eV"}}, "failed": {"barrier for electrons": "an error in a change of 1.63 eV, against a bar of 0.50 and 1.60 for predicting no change"}}, "known_limit": "Against 12 measured cases on GaN and SiC, ten of this method's conduction edges were within about 0.8 eV, as often high as low. MgO's was about 3 eV too low, and that of an oxide of Al and Ti 1.5 eV too high. So a change in the barrier for electrons between insulators was no better than predicting none.", "caveats": ["By our own rule, a cell is partly crystallised if its cations' strongest Bragg peak is over half a perfect crystal's. Glassy ones have 0.15 to 0.4 of it, and some lie between.", "The hybrid's gaps of these glasses can miss those of real films by about 2 eV either way. Silica's is 9.9 eV against a measured 8.9 (Afanas'ev and Stesmans, 2000), and MgO's barriers on GaN are 2.3 eV for holes and 0.1 for electrons, against a measured 1.2 and 2.8 (Supardan and colleagues, 2019)."], "quench_ps": 13.8, "partly_crystallised": false, "strongest_bragg_peak_of_the_cations": 0.209, "barriers_ev": {"electrons": 0.12, "holes": 1.0}, "r2scan_gap_at_one_k_point_ev": 0.869, "largest_force_left_ev_angstrom": 0.047, "structure_from_learned_potential": {"lattice_angstrom": [[9.228, 5.328, 0.0], [-9.228, 5.328, 0.0], [0.0, 0.0, 45.48]], "sites_fractional": [["Si", 0.9947, 0.502, 0.6051], ["Si", 0.1674, 0.8315, 0.6046], ["Si", 0.9994, 0.9995, 0.6013], ["Si", 0.1724, 0.3324, 0.6058], ["Si", 0.3258, 0.6598, 0.6035], ["Si", 0.3343, 0.1713, 0.6051], ["Si", 0.5002, 0.4994, 0.6034], ["Si", 0.6615, 0.839, 0.6029], ["Si", 0.4968, 0.9981, 0.5937], ["Si", 0.6677, 0.3303, 0.6048], ["Si", 0.8318, 0.6733, 0.6027], ["Si", 0.8356, 0.1657, 0.5944], ["C", 0.1626, 0.6644, 0.5892], ["C", 0.3321, 0.003, 0.5894], ["C", 0.1671, 0.167, 0.5894], ["C", 0.3325, 0.4975, 0.5891], ["C", 0.4934, 0.8298, 0.588], ["C", 0.5019, 0.3322, 0.5897], ["C", 0.6635, 0.6707, 0.5892], ["C", 0.8321, 0.9983, 0.587], ["C", 0.6669, 0.1649, 0.5878], ["C", 0.8294, 0.5013, 0.5899], ["C", 0.0025, 0.8342, 0.5886], ["C", 0.0026, 0.3354, 0.5907], ["Si", 0.165, 0.666, 0.548], ["Si", 0.3319, 0.0004, 0.5468], ["Si", 0.1677, 0.1676, 0.5478], ["Si", 0.3329, 0.4989, 0.5478], ["Si", 0.4984, 0.8313, 0.5463], ["Si", 0.5004, 0.3337, 0.5481], ["Si", 0.6658, 0.6669, 0.5477], ["Si", 0.8334, 0.999, 0.5458], ["Si", 0.6668, 0.1672, 0.5455], ["Si", 0.8326, 0.5011, 0.5481], ["Si", 0.0007, 0.8328, 0.5474], ["Si", 0.002, 0.3347, 0.5473], ["C", 0.1667, 0.5, 0.5335], ["C", 0.3333, 0.8333, 0.5335], ["C", 0.1667, 1.0, 0.5335], ["C", 0.3333, 0.3333, 0.5335], ["C", 0.5, 0.6667, 0.5335], ["C", 0.5, 0.1667, 0.5335], ["C", 0.6667, 0.5, 0.5335], ["C", 0.8333, 0.8333, 0.5335], ["C", 0.6667, 1.0, 0.5335], ["C", 0.8333, 0.3333, 0.5335], ["C", 0.0, 0.6667, 0.5335], ["C", 0.0, 0.1667, 0.5335], ["Si", 0.1667, 0.5, 0.4918], ["Si", 0.3333, 0.8333, 0.4918], ["Si", 0.1667, 1.0, 0.4918], ["Si", 0.3333, 0.3333, 0.4918], ["Si", 0.5, 0.6667, 0.4918], ["Si", 0.5, 0.1667, 0.4918], ["Si", 0.6667, 0.5, 0.4918], ["Si", 0.8333, 0.8333, 0.4918], ["Si", 0.6667, 1.0, 0.4918], ["Si", 0.8333, 0.3333, 0.4918], ["Si", 0.0, 0.6667, 0.4918], ["Si", 0.0, 0.1667, 0.4918], ["C", 0.1667, 0.6667, 0.478], ["C", 0.3333, 0.0, 0.478], ["C", 0.1667, 0.1667, 0.478], ["C", 0.3333, 0.5, 0.478], ["C", 0.5, 0.8333, 0.478], ["C", 0.5, 0.3333, 0.478], ["C", 0.6667, 0.6667, 0.478], ["C", 0.8333, 0.0, 0.478], ["C", 0.6667, 0.1667, 0.478], ["C", 0.8333, 0.5, 0.478], ["C", 0.0, 0.8333, 0.478], ["C", 0.0, 0.3333, 0.478], ["Si", 0.1667, 0.6667, 0.4365], ["Si", 0.3333, 0.0, 0.4365], ["Si", 0.1667, 0.1667, 0.4365], ["Si", 0.3333, 0.5, 0.4365], ["Si", 0.5, 0.8333, 0.4365], ["Si", 0.5, 0.3333, 0.4365], ["Si", 0.6667, 0.6667, 0.4365], ["Si", 0.8333, 0.0, 0.4365], ["Si", 0.6667, 0.1667, 0.4365], ["Si", 0.8333, 0.5, 0.4365], ["Si", 0.0, 0.8333, 0.4365], ["Si", 0.0, 0.3333, 0.4365], ["C", 1.0, 0.5, 0.4227], ["C", 0.1667, 0.8333, 0.4227], ["C", 0.0, 0.0, 0.4227], ["C", 0.1667, 0.3333, 0.4227], ["C", 0.3333, 0.6667, 0.4227], ["C", 0.3333, 0.1667, 0.4227], ["C", 0.5, 0.5, 0.4227], ["C", 0.6667, 0.8333, 0.4227], ["C", 0.5, 1.0, 0.4227], ["C", 0.6667, 0.3333, 0.4227], ["C", 0.8333, 0.6667, 0.4227], ["C", 0.8333, 0.1667, 0.4227], ["Si", 1.0, 0.5, 0.3811], ["Si", 0.1667, 0.8333, 0.3811], ["Si", 0.0, 0.0, 0.3811], ["Si", 0.1667, 0.3333, 0.3811], ["Si", 0.3333, 0.6667, 0.3811], ["Si", 0.3333, 0.1667, 0.3811], ["Si", 0.5, 0.5, 0.3811], ["Si", 0.6667, 0.8333, 0.3811], ["Si", 0.5, 1.0, 0.3811], ["Si", 0.6667, 0.3333, 0.3811], ["Si", 0.8333, 0.6667, 0.3811], ["Si", 0.8333, 0.1667, 0.3811], ["C", 0.1667, 0.6667, 0.3672], ["C", 0.3333, 0.0, 0.3672], ["C", 0.1667, 0.1667, 0.3672], ["C", 0.3333, 0.5, 0.3672], ["C", 0.5, 0.8333, 0.3672], ["C", 0.5, 0.3333, 0.3672], ["C", 0.6667, 0.6667, 0.3672], ["C", 0.8333, 0.0, 0.3672], ["C", 0.6667, 0.1667, 0.3672], ["C", 0.8333, 0.5, 0.3672], ["C", 0.0, 0.8333, 0.3672], ["C", 0.0, 0.3333, 0.3672], ["H", 0.1667, 0.6667, 0.3437], ["H", 0.3333, 0.0, 0.3437], ["H", 0.1667, 0.1667, 0.3437], ["H", 0.3333, 0.5, 0.3437], ["H", 0.5, 0.8333, 0.3437], ["H", 0.5, 0.3333, 0.3437], ["H", 0.6667, 0.6667, 0.3437], ["H", 0.8333, 0.0, 0.3437], ["H", 0.6667, 0.1667, 0.3437], ["H", 0.8333, 0.5, 0.3437], ["H", 0.0, 0.8333, 0.3437], ["H", 0.0, 0.3333, 0.3437], ["Si", 0.9983, 0.5025, 0.998], ["Si", 0.1659, 0.8372, 0.9979], ["Si", 0.0051, 0.0052, 0.9996], ["Si", 0.1671, 0.3407, 0.0017], ["Si", 0.3309, 0.6659, 0.9979], ["Si", 0.3353, 0.1737, 0.0014], ["Si", 0.4989, 0.5041, 0.0004], ["Si", 0.6656, 0.8455, 0.9994], ["Si", 0.4969, 0.0048, 0.0007], ["Si", 0.6653, 0.3384, 0.0006], ["Si", 0.8328, 0.6722, 0.9966], ["Si", 0.8365, 0.174, 0.0004], ["C", 0.1666, 0.6696, 0.012], ["C", 0.3319, 0.004, 0.0138], ["C", 0.1681, 0.1724, 0.0141], ["C", 0.3344, 0.5052, 0.0145], ["C", 0.4956, 0.8359, 0.0129], ["C", 0.5005, 0.3389, 0.0146], ["C", 0.6665, 0.6745, 0.0119], ["C", 0.8368, 0.0062, 0.0132], ["C", 0.667, 0.1701, 0.0136], ["C", 0.8329, 0.5052, 0.0127], ["C", 0.9996, 0.8359, 0.0129], ["C", 0.9992, 0.338, 0.0143], ["Si", 0.1666, 0.6672, 0.0543], ["Si", 0.3327, 0.0001, 0.0554], ["Si", 0.1668, 0.1673, 0.0556], ["Si", 0.3337, 0.5014, 0.0556], ["Si", 0.4986, 0.8331, 0.055], ["Si", 0.5001, 0.3344, 0.0558], ["Si", 0.6671, 0.6684, 0.0545], ["Si", 0.8342, 0.0009, 0.0551], ["Si", 0.667, 0.1674, 0.0554], ["Si", 0.8338, 0.5016, 0.0546], ["Si", 0.9997, 0.8331, 0.0546], ["Si", 0.9995, 0.3342, 0.0555], ["C", 0.1667, 0.5, 0.0691], ["C", 0.3333, 0.8333, 0.0691], ["C", 0.1667, 1.0, 0.0691], ["C", 0.3333, 0.3333, 0.0691], ["C", 0.5, 0.6667, 0.0691], ["C", 0.5, 0.1667, 0.0691], ["C", 0.6667, 0.5, 0.0691], ["C", 0.8333, 0.8333, 0.0691], ["C", 0.6667, 1.0, 0.0691], ["C", 0.8333, 0.3333, 0.0691], ["C", 0.0, 0.6667, 0.0691], ["C", 0.0, 0.1667, 0.0691], ["Si", 0.1667, 0.5, 0.1107], ["Si", 0.3333, 0.8333, 0.1107], ["Si", 0.1667, 1.0, 0.1107], ["Si", 0.3333, 0.3333, 0.1107], ["Si", 0.5, 0.6667, 0.1107], ["Si", 0.5, 0.1667, 0.1107], ["Si", 0.6667, 0.5, 0.1107], ["Si", 0.8333, 0.8333, 0.1107], ["Si", 0.6667, 1.0, 0.1107], ["Si", 0.8333, 0.3333, 0.1107], ["Si", 0.0, 0.6667, 0.1107], ["Si", 0.0, 0.1667, 0.1107], ["C", 0.1667, 0.6667, 0.1246], ["C", 0.3333, 0.0, 0.1246], ["C", 0.1667, 0.1667, 0.1246], ["C", 0.3333, 0.5, 0.1246], ["C", 0.5, 0.8333, 0.1246], ["C", 0.5, 0.3333, 0.1246], ["C", 0.6667, 0.6667, 0.1246], ["C", 0.8333, 0.0, 0.1246], ["C", 0.6667, 0.1667, 0.1246], ["C", 0.8333, 0.5, 0.1246], ["C", 0.0, 0.8333, 0.1246], ["C", 0.0, 0.3333, 0.1246], ["Si", 0.1667, 0.6667, 0.1661], ["Si", 0.3333, 0.0, 0.1661], ["Si", 0.1667, 0.1667, 0.1661], ["Si", 0.3333, 0.5, 0.1661], ["Si", 0.5, 0.8333, 0.1661], ["Si", 0.5, 0.3333, 0.1661], ["Si", 0.6667, 0.6667, 0.1661], ["Si", 0.8333, 0.0, 0.1661], ["Si", 0.6667, 0.1667, 0.1661], ["Si", 0.8333, 0.5, 0.1661], ["Si", 0.0, 0.8333, 0.1661], ["Si", 0.0, 0.3333, 0.1661], ["C", 1.0, 0.5, 0.1798], ["C", 0.1667, 0.8333, 0.1798], ["C", 0.0, 0.0, 0.1798], ["C", 0.1667, 0.3333, 0.1798], ["C", 0.3333, 0.6667, 0.1798], ["C", 0.3333, 0.1667, 0.1798], ["C", 0.5, 0.5, 0.1798], ["C", 0.6667, 0.8333, 0.1798], ["C", 0.5, 1.0, 0.1798], ["C", 0.6667, 0.3333, 0.1798], ["C", 0.8333, 0.6667, 0.1798], ["C", 0.8333, 0.1667, 0.1798], ["Si", 1.0, 0.5, 0.2214], ["Si", 0.1667, 0.8333, 0.2214], ["Si", 0.0, 0.0, 0.2214], ["Si", 0.1667, 0.3333, 0.2214], ["Si", 0.3333, 0.6667, 0.2214], ["Si", 0.3333, 0.1667, 0.2214], ["Si", 0.5, 0.5, 0.2214], ["Si", 0.6667, 0.8333, 0.2214], ["Si", 0.5, 1.0, 0.2214], ["Si", 0.6667, 0.3333, 0.2214], ["Si", 0.8333, 0.6667, 0.2214], ["Si", 0.8333, 0.1667, 0.2214], ["C", 0.1667, 0.6667, 0.2353], ["C", 0.3333, 0.0, 0.2353], ["C", 0.1667, 0.1667, 0.2353], ["C", 0.3333, 0.5, 0.2353], ["C", 0.5, 0.8333, 0.2353], ["C", 0.5, 0.3333, 0.2353], ["C", 0.6667, 0.6667, 0.2353], ["C", 0.8333, 0.0, 0.2353], ["C", 0.6667, 0.1667, 0.2353], ["C", 0.8333, 0.5, 0.2353], ["C", 0.0, 0.8333, 0.2353], ["C", 0.0, 0.3333, 0.2353], ["H", 0.1667, 0.6667, 0.2588], ["H", 0.3333, 0.0, 0.2588], ["H", 0.1667, 0.1667, 0.2588], ["H", 0.3333, 0.5, 0.2588], ["H", 0.5, 0.8333, 0.2588], ["H", 0.5, 0.3333, 0.2588], ["H", 0.6667, 0.6667, 0.2588], ["H", 0.8333, 0.0, 0.2588], ["H", 0.6667, 0.1667, 0.2588], ["H", 0.8333, 0.5, 0.2588], ["H", 0.0, 0.8333, 0.2588], ["H", 0.0, 0.3333, 0.2588], ["O", 0.327, 0.662, 0.6383], ["Ti", 0.7775, 0.0058, 0.8376], ["N", 0.6654, 0.8799, 0.6393], ["Ti", 0.9062, 0.444, 0.7399], ["O", 0.8778, 0.6932, 0.791], ["Ti", 0.1575, 0.518, 0.7699], ["O", 0.7686, 0.1348, 0.8609], ["O", 0.0027, 0.3358, 0.7579], ["N", 0.4534, 0.6264, 0.904], ["O", 0.5419, 0.3966, 0.9122], ["O", 0.7481, 0.7281, 0.6913], ["O", 0.2693, 0.1994, 0.6988], ["Ti", 0.7407, 0.6237, 0.7599], ["O", 0.7674, 0.5082, 0.7341], ["O", 0.1897, 0.8479, 0.6394], ["O", 0.9195, 0.206, 0.8121], ["Ti", 0.2828, 0.9904, 0.8757], ["Ti", 0.5814, 0.9927, 0.7355], ["O", 0.002, 0.4179, 0.9102], ["O", 0.3243, 0.5246, 0.755], ["O", 0.3307, 0.6472, 0.9612], ["Ti", 0.1059, 0.3466, 0.8237], ["N", 0.1567, 0.5357, 0.81], ["O", 0.9017, 0.3875, 0.7023], ["O", 0.7978, 0.3648, 0.7803], ["Ti", 0.795, 0.16, 0.7783], ["O", 0.631, 0.9442, 0.9093], ["O", 0.7769, 0.0425, 0.7437], ["Sr", 0.4149, 0.9512, 0.805], ["O", 0.6473, 0.2018, 0.9183], ["O", 0.6251, 0.6986, 0.7459], ["N", 0.0797, 0.6118, 0.7463], ["O", 0.6797, 0.2982, 0.6388], ["Ti", 0.2528, 0.8049, 0.7365], ["Ti", 0.4279, 0.1716, 0.7095], ["Sr", 0.1251, 0.9785, 0.6739], ["N", 0.1717, 0.8536, 0.9603], ["O", 0.3394, 0.1765, 0.9647], ["O", 0.83, 0.7001, 0.638], ["Ti", 0.6496, 0.1934, 0.8758], ["O", 0.8281, 0.6752, 0.9612], ["Sr", 0.7756, 0.5102, 0.6751], ["Ti", 0.5646, 0.5479, 0.8868], ["O", 0.6664, 0.8875, 0.9642], ["N", 0.2214, 0.3371, 0.9158], ["O", 0.9826, 0.4924, 0.6401], ["O", 0.4977, 0.4841, 0.639], ["Ti", 0.1101, 0.0524, 0.8307], ["O", 0.6017, 0.4845, 0.7827], ["Ti", 0.1789, 0.0044, 0.9419], ["Ti", 0.029, 0.8656, 0.7749], ["Ti", 0.5925, 0.2962, 0.7755], ["O", 0.2123, 0.8946, 0.7681], ["O", 0.1041, 0.302, 0.8616], ["Ti", 0.9712, 0.8176, 0.8729], ["O", 0.2914, 0.955, 0.7081], ["O", 0.5687, 0.0997, 0.7027], ["O", 0.3559, 0.0851, 0.9153], ["Sr", 0.2131, 0.2431, 0.7555], ["O", 0.9491, 0.1342, 0.9124], ["N", 0.9292, 0.9696, 0.8493], ["N", 0.0832, 0.9473, 0.9028], ["O", 0.6453, 0.3331, 0.9648], ["Sr", 0.4607, 0.5853, 0.8071], ["N", 0.6741, 0.3582, 0.8578], ["O", 0.1694, 0.3599, 0.9661], ["N", 0.4188, 0.8249, 0.7532], ["O", 0.0261, 0.0154, 0.9636], ["O", 0.9743, 0.9912, 0.6364], ["Ti", 0.1191, 0.1902, 0.8903], ["O", 0.7518, 0.693, 0.8868], ["Sr", 0.7855, 0.1752, 0.6724], ["O", 0.9118, 0.8366, 0.7413], ["O", 0.3357, 0.8308, 0.8844], ["Sr", 0.9131, 0.5329, 0.8293], ["Sr", 0.821, 0.4976, 0.9249], ["O", 0.6868, 0.9886, 0.8013], ["Ti", 0.6589, 0.0453, 0.943], ["N", 0.6027, 0.1236, 0.7656], ["Sr", 0.1674, 0.6783, 0.9232], ["Ti", 0.3814, 0.3585, 0.6694], ["Ti", 0.7731, 0.8631, 0.7194], ["Sr", 0.4181, 0.8726, 0.6672], ["O", 0.4511, 0.2486, 0.7452], ["O", 0.9945, 0.4909, 0.9625], ["O", 0.5819, 0.8275, 0.8495], ["Ti", 0.4989, 0.2404, 0.9359], ["O", 0.3868, 0.5047, 0.695], ["O", 0.2424, 0.3211, 0.807], ["N", 0.0687, 0.0336, 0.7902], ["O", 0.1864, 0.334, 0.6413], ["O", 0.5032, 0.0183, 0.9638], ["Ti", 0.4334, 0.6567, 0.7229], ["Sr", 0.1502, 0.4942, 0.6744], ["Ti", 0.0201, 0.3047, 0.9346], ["O", 0.2688, 0.1708, 0.8617], ["O", 0.3284, 0.1759, 0.6406], ["Ti", 0.4809, 0.2786, 0.8453], ["O", 0.8371, 0.1795, 0.9629], ["N", 0.1415, 0.8995, 0.844], ["Ti", 0.7993, 0.8518, 0.658], ["N", 0.4676, 0.0923, 0.8575], ["O", 0.9788, 0.6552, 0.8793], ["O", 0.2959, 0.6938, 0.705], ["O", 0.4916, 0.4705, 0.851], ["O", 0.4826, 0.4923, 0.9642], ["Sr", 0.8223, 0.8638, 0.9295], ["O", 0.4706, 0.2179, 0.8065], ["Ti", 0.3525, 0.5004, 0.9394], ["O", 0.5838, 0.845, 0.7067], ["O", 0.8738, 0.9977, 0.6889], ["O", 0.5263, 0.3323, 0.6851], ["Ti", 0.4926, 0.8043, 0.8851]]}, "structure_after_r2scan": {"lattice_angstrom": [[9.228, 5.328, 0.0], [-9.228, 5.328, 0.0], [0.0, 0.0, 45.48]], "sites_fractional": [["Si", 0.9968, 0.5005, 0.6052], ["Si", 0.17, 0.8296, 0.6048], ["Si", 0.0006, 0.9961, 0.6017], ["Si", 0.1672, 0.3271, 0.6053], ["Si", 0.3265, 0.6563, 0.6036], ["Si", 0.3347, 0.1698, 0.6052], ["Si", 0.5002, 0.4957, 0.6043], ["Si", 0.6634, 0.8364, 0.6037], ["Si", 0.4972, 0.9968, 0.5937], ["Si", 0.6694, 0.327, 0.6047], ["Si", 0.833, 0.669, 0.6027], ["Si", 0.8358, 0.1646, 0.5936], ["C", 0.1645, 0.6628, 0.5893], ["C", 0.3328, 0.0017, 0.5894], ["C", 0.1668, 0.1637, 0.5893], ["C", 0.3325, 0.4939, 0.5895], ["C", 0.495, 0.8284, 0.5887], ["C", 0.503, 0.3304, 0.59], ["C", 0.664, 0.6677, 0.5897], ["C", 0.8333, 0.997, 0.5876], ["C", 0.6667, 0.1626, 0.5871], ["C", 0.8308, 0.4986, 0.5899], ["C", 0.0033, 0.8314, 0.5888], ["C", 0.0014, 0.334, 0.5898], ["Si", 0.1651, 0.6655, 0.5481], ["Si", 0.332, 0.0003, 0.5469], ["Si", 0.1677, 0.1669, 0.5479], ["Si", 0.3329, 0.498, 0.5482], ["Si", 0.4985, 0.8311, 0.5465], ["Si", 0.5006, 0.3336, 0.5483], ["Si", 0.6656, 0.6663, 0.548], ["Si", 0.8337, 0.9988, 0.5461], ["Si", 0.6664, 0.1669, 0.5452], ["Si", 0.8327, 0.5007, 0.5482], ["Si", 0.0012, 0.8324, 0.5477], ["Si", 0.0017, 0.3345, 0.5471], ["C", 0.1667, 0.5, 0.5335], ["C", 0.3333, 0.8333, 0.5335], ["C", 0.1667, 1.0, 0.5335], ["C", 0.3333, 0.3333, 0.5335], ["C", 0.5, 0.6667, 0.5335], ["C", 0.5, 0.1667, 0.5335], ["C", 0.6667, 0.5, 0.5335], ["C", 0.8333, 0.8333, 0.5335], ["C", 0.6667, 1.0, 0.5335], ["C", 0.8333, 0.3333, 0.5335], ["C", 0.0, 0.6667, 0.5335], ["C", 0.0, 0.1667, 0.5335], ["Si", 0.1667, 0.5, 0.4918], ["Si", 0.3333, 0.8333, 0.4918], ["Si", 0.1667, 1.0, 0.4918], ["Si", 0.3333, 0.3333, 0.4918], ["Si", 0.5, 0.6667, 0.4918], ["Si", 0.5, 0.1667, 0.4918], ["Si", 0.6667, 0.5, 0.4918], ["Si", 0.8333, 0.8333, 0.4918], ["Si", 0.6667, 1.0, 0.4918], ["Si", 0.8333, 0.3333, 0.4918], ["Si", 0.0, 0.6667, 0.4918], ["Si", 0.0, 0.1667, 0.4918], ["C", 0.1667, 0.6667, 0.478], ["C", 0.3333, 0.0, 0.478], ["C", 0.1667, 0.1667, 0.478], ["C", 0.3333, 0.5, 0.478], ["C", 0.5, 0.8333, 0.478], ["C", 0.5, 0.3333, 0.478], ["C", 0.6667, 0.6667, 0.478], ["C", 0.8333, 0.0, 0.478], ["C", 0.6667, 0.1667, 0.478], ["C", 0.8333, 0.5, 0.478], ["C", 0.0, 0.8333, 0.478], ["C", 0.0, 0.3333, 0.478], ["Si", 0.1667, 0.6667, 0.4365], ["Si", 0.3333, 0.0, 0.4365], ["Si", 0.1667, 0.1667, 0.4365], ["Si", 0.3333, 0.5, 0.4365], ["Si", 0.5, 0.8333, 0.4365], ["Si", 0.5, 0.3333, 0.4365], ["Si", 0.6667, 0.6667, 0.4365], ["Si", 0.8333, 0.0, 0.4365], ["Si", 0.6667, 0.1667, 0.4365], ["Si", 0.8333, 0.5, 0.4365], ["Si", 0.0, 0.8333, 0.4365], ["Si", 0.0, 0.3333, 0.4365], ["C", 1.0, 0.5, 0.4227], ["C", 0.1667, 0.8333, 0.4227], ["C", 0.0, 0.0, 0.4227], ["C", 0.1667, 0.3333, 0.4227], ["C", 0.3333, 0.6667, 0.4227], ["C", 0.3333, 0.1667, 0.4227], ["C", 0.5, 0.5, 0.4227], ["C", 0.6667, 0.8333, 0.4227], ["C", 0.5, 1.0, 0.4227], ["C", 0.6667, 0.3333, 0.4227], ["C", 0.8333, 0.6667, 0.4227], ["C", 0.8333, 0.1667, 0.4227], ["Si", 1.0, 0.5, 0.3811], ["Si", 0.1667, 0.8333, 0.3811], ["Si", 0.0, 0.0, 0.3811], ["Si", 0.1667, 0.3333, 0.3811], ["Si", 0.3333, 0.6667, 0.3811], ["Si", 0.3333, 0.1667, 0.3811], ["Si", 0.5, 0.5, 0.3811], ["Si", 0.6667, 0.8333, 0.3811], ["Si", 0.5, 1.0, 0.3811], ["Si", 0.6667, 0.3333, 0.3811], ["Si", 0.8333, 0.6667, 0.3811], ["Si", 0.8333, 0.1667, 0.3811], ["C", 0.1667, 0.6667, 0.3672], ["C", 0.3333, 0.0, 0.3672], ["C", 0.1667, 0.1667, 0.3672], ["C", 0.3333, 0.5, 0.3672], ["C", 0.5, 0.8333, 0.3672], ["C", 0.5, 0.3333, 0.3672], ["C", 0.6667, 0.6667, 0.3672], ["C", 0.8333, 0.0, 0.3672], ["C", 0.6667, 0.1667, 0.3672], ["C", 0.8333, 0.5, 0.3672], ["C", 0.0, 0.8333, 0.3672], ["C", 0.0, 0.3333, 0.3672], ["H", 0.1667, 0.6667, 0.3437], ["H", 0.3333, 0.0, 0.3437], ["H", 0.1667, 0.1667, 0.3437], ["H", 0.3333, 0.5, 0.3437], ["H", 0.5, 0.8333, 0.3437], ["H", 0.5, 0.3333, 0.3437], ["H", 0.6667, 0.6667, 0.3437], ["H", 0.8333, 0.0, 0.3437], ["H", 0.6667, 0.1667, 0.3437], ["H", 0.8333, 0.5, 0.3437], ["H", 0.0, 0.8333, 0.3437], ["H", 0.0, 0.3333, 0.3437], ["Si", 0.9983, 0.5035, 0.9988], ["Si", 0.1669, 0.8343, 0.999], ["Si", 0.0055, 0.0017, 0.9997], ["Si", 0.1671, 0.338, 0.0019], ["Si", 0.3318, 0.6622, 0.9983], ["Si", 0.3361, 0.1703, 0.0015], ["Si", 0.499, 0.5004, 0.0008], ["Si", 0.6664, 0.8408, 1.0], ["Si", 0.4984, 0.002, 0.0013], ["Si", 0.666, 0.3351, 0.001], ["Si", 0.8322, 0.6678, 0.9973], ["Si", 0.8373, 0.1704, 0.0004], ["C", 0.1685, 0.6678, 0.0127], ["C", 0.3334, 0.002, 0.0142], ["C", 0.1685, 0.1699, 0.0139], ["C", 0.3345, 0.5017, 0.0147], ["C", 0.4966, 0.8331, 0.0131], ["C", 0.5008, 0.3357, 0.0148], ["C", 0.6662, 0.6709, 0.0122], ["C", 0.8375, 0.0031, 0.0134], ["C", 0.6684, 0.1676, 0.0138], ["C", 0.8319, 0.5022, 0.0134], ["C", 0.9995, 0.8329, 0.0132], ["C", 0.9994, 0.3363, 0.014], ["Si", 0.1671, 0.6669, 0.0546], ["Si", 0.333, 0.9998, 0.0555], ["Si", 0.1669, 0.1669, 0.0555], ["Si", 0.3336, 0.5007, 0.0557], ["Si", 0.4985, 0.8325, 0.055], ["Si", 0.5001, 0.3339, 0.0558], ["Si", 0.6669, 0.6676, 0.0546], ["Si", 0.8344, 0.0004, 0.0551], ["Si", 0.6674, 0.167, 0.0554], ["Si", 0.8333, 0.5009, 0.0548], ["Si", 0.9995, 0.8325, 0.0547], ["Si", 0.9994, 0.3338, 0.0554], ["C", 0.1667, 0.5, 0.0691], ["C", 0.3333, 0.8333, 0.0691], ["C", 0.1667, 1.0, 0.0691], ["C", 0.3333, 0.3333, 0.0691], ["C", 0.5, 0.6667, 0.0691], ["C", 0.5, 0.1667, 0.0691], ["C", 0.6667, 0.5, 0.0691], ["C", 0.8333, 0.8333, 0.0691], ["C", 0.6667, 1.0, 0.0691], ["C", 0.8333, 0.3333, 0.0691], ["C", 0.0, 0.6667, 0.0691], ["C", 0.0, 0.1667, 0.0691], ["Si", 0.1667, 0.5, 0.1107], ["Si", 0.3333, 0.8333, 0.1107], ["Si", 0.1667, 1.0, 0.1107], ["Si", 0.3333, 0.3333, 0.1107], ["Si", 0.5, 0.6667, 0.1107], ["Si", 0.5, 0.1667, 0.1107], ["Si", 0.6667, 0.5, 0.1107], ["Si", 0.8333, 0.8333, 0.1107], ["Si", 0.6667, 1.0, 0.1107], ["Si", 0.8333, 0.3333, 0.1107], ["Si", 0.0, 0.6667, 0.1107], ["Si", 0.0, 0.1667, 0.1107], ["C", 0.1667, 0.6667, 0.1246], ["C", 0.3333, 0.0, 0.1246], ["C", 0.1667, 0.1667, 0.1246], ["C", 0.3333, 0.5, 0.1246], ["C", 0.5, 0.8333, 0.1246], ["C", 0.5, 0.3333, 0.1246], ["C", 0.6667, 0.6667, 0.1246], ["C", 0.8333, 0.0, 0.1246], ["C", 0.6667, 0.1667, 0.1246], ["C", 0.8333, 0.5, 0.1246], ["C", 0.0, 0.8333, 0.1246], ["C", 0.0, 0.3333, 0.1246], ["Si", 0.1667, 0.6667, 0.1661], ["Si", 0.3333, 0.0, 0.1661], ["Si", 0.1667, 0.1667, 0.1661], ["Si", 0.3333, 0.5, 0.1661], ["Si", 0.5, 0.8333, 0.1661], ["Si", 0.5, 0.3333, 0.1661], ["Si", 0.6667, 0.6667, 0.1661], ["Si", 0.8333, 0.0, 0.1661], ["Si", 0.6667, 0.1667, 0.1661], ["Si", 0.8333, 0.5, 0.1661], ["Si", 0.0, 0.8333, 0.1661], ["Si", 0.0, 0.3333, 0.1661], ["C", 1.0, 0.5, 0.1798], ["C", 0.1667, 0.8333, 0.1798], ["C", 0.0, 0.0, 0.1798], ["C", 0.1667, 0.3333, 0.1798], ["C", 0.3333, 0.6667, 0.1798], ["C", 0.3333, 0.1667, 0.1798], ["C", 0.5, 0.5, 0.1798], ["C", 0.6667, 0.8333, 0.1798], ["C", 0.5, 1.0, 0.1798], ["C", 0.6667, 0.3333, 0.1798], ["C", 0.8333, 0.6667, 0.1798], ["C", 0.8333, 0.1667, 0.1798], ["Si", 1.0, 0.5, 0.2214], ["Si", 0.1667, 0.8333, 0.2214], ["Si", 0.0, 0.0, 0.2214], ["Si", 0.1667, 0.3333, 0.2214], ["Si", 0.3333, 0.6667, 0.2214], ["Si", 0.3333, 0.1667, 0.2214], ["Si", 0.5, 0.5, 0.2214], ["Si", 0.6667, 0.8333, 0.2214], ["Si", 0.5, 1.0, 0.2214], ["Si", 0.6667, 0.3333, 0.2214], ["Si", 0.8333, 0.6667, 0.2214], ["Si", 0.8333, 0.1667, 0.2214], ["C", 0.1667, 0.6667, 0.2353], ["C", 0.3333, 0.0, 0.2353], ["C", 0.1667, 0.1667, 0.2353], ["C", 0.3333, 0.5, 0.2353], ["C", 0.5, 0.8333, 0.2353], ["C", 0.5, 0.3333, 0.2353], ["C", 0.6667, 0.6667, 0.2353], ["C", 0.8333, 0.0, 0.2353], ["C", 0.6667, 0.1667, 0.2353], ["C", 0.8333, 0.5, 0.2353], ["C", 0.0, 0.8333, 0.2353], ["C", 0.0, 0.3333, 0.2353], ["H", 0.1667, 0.6667, 0.2588], ["H", 0.3333, 0.0, 0.2588], ["H", 0.1667, 0.1667, 0.2588], ["H", 0.3333, 0.5, 0.2588], ["H", 0.5, 0.8333, 0.2588], ["H", 0.5, 0.3333, 0.2588], ["H", 0.6667, 0.6667, 0.2588], ["H", 0.8333, 0.0, 0.2588], ["H", 0.6667, 0.1667, 0.2588], ["H", 0.8333, 0.5, 0.2588], ["H", 0.0, 0.8333, 0.2588], ["H", 0.0, 0.3333, 0.2588], ["O", 0.3296, 0.6541, 0.6385], ["Ti", 0.7878, 0.9826, 0.8378], ["N", 0.6703, 0.8712, 0.6406], ["Ti", 0.9229, 0.4203, 0.7409], ["O", 0.8948, 0.6731, 0.7918], ["Ti", 0.1765, 0.5016, 0.7704], ["O", 0.7816, 0.1121, 0.8611], ["O", 0.0247, 0.3198, 0.7581], ["N", 0.4555, 0.6075, 0.9048], ["O", 0.5464, 0.3798, 0.9131], ["O", 0.7645, 0.709, 0.6913], ["O", 0.2893, 0.186, 0.7], ["Ti", 0.7538, 0.5996, 0.7616], ["O", 0.7714, 0.4708, 0.7378], ["O", 0.1966, 0.8449, 0.6396], ["O", 0.933, 0.1739, 0.8123], ["Ti", 0.2919, 0.9705, 0.8766], ["Ti", 0.5985, 0.9727, 0.7354], ["O", 0.013, 0.3967, 0.9137], ["O", 0.3432, 0.5057, 0.7566], ["O", 0.3333, 0.6383, 0.9619], ["Ti", 0.1186, 0.3206, 0.8238], ["N", 0.1715, 0.512, 0.8107], ["O", 0.9173, 0.3707, 0.7026], ["O", 0.8175, 0.3379, 0.7824], ["Ti", 0.8081, 0.1335, 0.779], ["O", 0.6288, 0.9281, 0.9094], ["O", 0.7914, 0.0168, 0.7448], ["Sr", 0.4345, 0.9339, 0.8053], ["O", 0.6547, 0.1888, 0.9188], ["O", 0.642, 0.678, 0.7467], ["N", 0.0917, 0.5933, 0.7475], ["O", 0.6859, 0.2904, 0.6382], ["Ti", 0.2676, 0.7854, 0.7365], ["Ti", 0.4453, 0.1532, 0.7101], ["Sr", 0.1353, 0.9735, 0.674], ["N", 0.1758, 0.8506, 0.9615], ["O", 0.3426, 0.1692, 0.9649], ["O", 0.8326, 0.6882, 0.6383], ["Ti", 0.6627, 0.1708, 0.8766], ["O", 0.8246, 0.667, 0.9619], ["Sr", 0.7962, 0.4978, 0.6745], ["Ti", 0.5682, 0.5283, 0.8877], ["O", 0.6675, 0.8777, 0.9645], ["N", 0.2267, 0.3028, 0.9173], ["O", 0.9893, 0.493, 0.6403], ["O", 0.4995, 0.4785, 0.64], ["Ti", 0.1209, 0.0242, 0.8307], ["O", 0.6179, 0.4644, 0.7851], ["Ti", 0.1814, 0.9963, 0.9423], ["Ti", 0.046, 0.8412, 0.7743], ["Ti", 0.6166, 0.2788, 0.7753], ["O", 0.2315, 0.8717, 0.7691], ["O", 0.1193, 0.2892, 0.8621], ["Ti", 0.977, 0.7952, 0.8738], ["O", 0.3048, 0.9397, 0.709], ["O", 0.5875, 0.0818, 0.7027], ["O", 0.3586, 0.0648, 0.9161], ["Sr", 0.2346, 0.2263, 0.7561], ["O", 0.954, 0.1078, 0.9101], ["N", 0.9398, 0.9474, 0.8496], ["N", 0.0877, 0.9268, 0.9031], ["O", 0.6456, 0.3243, 0.9653], ["Sr", 0.4724, 0.5613, 0.8085], ["N", 0.6894, 0.3362, 0.8587], ["O", 0.1696, 0.3554, 0.9661], ["N", 0.4334, 0.8007, 0.7531], ["O", 0.0275, 0.0113, 0.9636], ["O", 0.9758, 0.9805, 0.637], ["Ti", 0.1287, 0.166, 0.8895], ["O", 0.756, 0.6724, 0.888], ["Sr", 0.8057, 0.1593, 0.6722], ["O", 0.9284, 0.8125, 0.7408], ["O", 0.3367, 0.8096, 0.8855], ["Sr", 0.9355, 0.5187, 0.8309], ["Sr", 0.8227, 0.4813, 0.9261], ["O", 0.6942, 0.9646, 0.8016], ["Ti", 0.6595, 0.0313, 0.9433], ["N", 0.6191, 0.1031, 0.7651], ["Sr", 0.1669, 0.6659, 0.9255], ["Ti", 0.4042, 0.3476, 0.6714], ["Ti", 0.7876, 0.8379, 0.7203], ["Sr", 0.4303, 0.8588, 0.6676], ["O", 0.4653, 0.2246, 0.746], ["O", 0.9943, 0.5059, 0.9638], ["O", 0.5893, 0.8066, 0.8504], ["Ti", 0.502, 0.2221, 0.9365], ["O", 0.3962, 0.4837, 0.6966], ["O", 0.2568, 0.2954, 0.808], ["N", 0.0837, 0.0069, 0.7902], ["O", 0.1603, 0.3155, 0.6405], ["O", 0.5074, 0.0144, 0.9643], ["Ti", 0.4474, 0.6418, 0.7242], ["Sr", 0.1596, 0.4833, 0.6738], ["Ti", 0.0264, 0.2695, 0.934], ["O", 0.2763, 0.1446, 0.8614], ["O", 0.332, 0.1745, 0.641], ["Ti", 0.4991, 0.2591, 0.8453], ["O", 0.8393, 0.169, 0.9629], ["N", 0.1477, 0.8715, 0.8449], ["Ti", 0.8047, 0.837, 0.6584], ["N", 0.4787, 0.0726, 0.8594], ["O", 0.983, 0.6327, 0.8815], ["O", 0.3096, 0.6771, 0.7054], ["O", 0.5022, 0.4461, 0.852], ["O", 0.4821, 0.4851, 0.9645], ["Sr", 0.8208, 0.8463, 0.9294], ["O", 0.4956, 0.1985, 0.8067], ["Ti", 0.3498, 0.4845, 0.94], ["O", 0.5985, 0.8223, 0.7075], ["O", 0.8847, 0.9782, 0.6897], ["O", 0.5469, 0.3216, 0.6865], ["Ti", 0.4939, 0.7838, 0.8854]]}, "definitions": "The barrier for holes is the channel's valence edge less the insulator's, and that for electrons is the insulator's conduction edge less the channel's. By our own rule, the glass's valence edge passes over one filled level for every 20 anions, which in oxides usually puts it 0.2 to 0.7 eV under the highest, and with nitrogen can put it further. Its conduction edge passes over up to as many empty levels that are spread over fewer than ten atoms.", "run_times": ["r²SCAN and HSE06 on the channel's crystal (8 atoms): 8 s on 16 vCPUs (Intel Xeon).", "melt, quench and vibrations of the glass with PET-MAD, 6 runs (102 atoms): 1,636 to 1,842 s each on 4 vCPUs (AMD EPYC).", "r²SCAN relaxation of the glass in the DFT code, 6 runs (102 atoms): 152 to 692 s each on 16 vCPUs (AMD EPYC, Intel Xeon).", "levels of the glass in the DFT code, once with HSE06 and twice with dielectric-dependent PBE0, 6 runs (102 atoms): 375 to 669 s each on 16 vCPUs (Intel Xeon).", "melt and quench of the insulator on the channel with PET-MAD, 10 runs (281 atoms): 1,233 to 2,043 s each on 16 vCPUs (AMD EPYC).", "r²SCAN relaxation of the stack in the DFT code, 10 runs (377 atoms): 285 to 644 s each on 16 vCPUs (AMD EPYC, Intel Xeon)."]}